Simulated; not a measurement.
{"formula": "Cu3VTe4", "space_group": "P-43m", "property": "point defect", "of": {"defect": "Mg on Cu's site"}, "method": {"name": "r²SCAN+rVV10 supercell at one k-point, searched from several starting structures in PBEsol, corrected for its size, and set against HSE06's band edges", "program": "VASP 6.6.1, with our DFT code for the band edges and the permittivity, our DFT code for the search for higher spins, and pydefect 0.10.1 for the correction", "known_error": "Twenty donors' levels were 0.15 eV from measured ones on average, but the seven deeper than 0.1 eV were 0.4 off and the worst 1.4; formation energies were 0.5 eV off for Schottky and Frenkel pairs, nearly all in halides, and a like calculation of neutral oxygen vacancies was 0.8 eV off."}, "notes": ["Charges from +1 to −1 were calculated, in a supercell of 48 atoms whose images lie 10.1 Å apart. There, at one mean-value k-point, away from Γ, VASP relaxed eleven defect structures with PBEsol, and then, with r²SCAN+rVV10, the best at each charge that the defect held. A relaxation stops, often at its first step in the second functional, once it is predicted to gain under 4 meV more in the first or 8 meV in the second, and that gain is counted. One that runs out of steps may have up to 50 meV left. The size correction (after Kumagai and Oba) uses a static permittivity of 11.4.", "The remaining notes are on the crystal's structure and ground state.", "r²SCAN+rVV10 puts Cu's and Ag's filled d levels too high, so such a compound's gap is typically 0.6 to 1.1 eV too narrow, and can close."], "caution": "Some of these results are doubtful; see the notes after them.", "values": {"host_band_gap_eV": 1.1, "stable_charges": [1, 0, -1], "further_charges_may_be_stable": true, "transition_levels": [{"charges": "+1/0", "above_valence_band_eV": 0.42, "below_conduction_band_eV": 0.67}, {"charges": "0/-1", "above_valence_band_eV": 0.69, "below_conduction_band_eV": 0.41}], "formation_energy_with_fermi_level_at_valence_band_top_eV": {"+1": 0.77, "0": 1.2, "-1": 1.88}, "formation_energy_with_fermi_level_in_mid_gap_eV": 1.2, "growth_for_these_energies": {"favours_the_defect": "most", "chemical_potentials_from_elements_at_0_K_eV": {"Mg": -1.77, "Cu": 0.0}, "in_equilibrium_with": ["elemental Cu", "solid VTe₂ (structure by analogy)", "solid MgTe from the Materials Project"]}, "unpaired_electrons": {"+1": 0, "0": 1, "-1": 2}, "capture_of_a_carrier": {"charge_before": 1, "captures": "electron", "zero_phonon_line_eV": 0.67, "relaxation_energy_eV": 0.04, "mean_phonon_energy_meV": null, "huang_rhys_factor": null, "classical_barrier_to_nonradiative_capture_eV": null, "emission_peak_if_radiative_eV": 0.63, "emission_width_at_300_K_eV": 0.11}}, "structure": {"cell": {"a": 5.846}, "sites": [["Cu", "3c", 0, 0.5, 0.5], ["V", "1b", 0.5, 0.5, 0.5], ["Te", "4e", 0.2467, 0.2467, 0.2467]], "relaxed_in": "r²SCAN+rVV10", "starting_structure": "a calculated one from the Materials Project"}, "ground_state": {"method": "r²SCAN+rVV10", "program": "our DFT code", "energy_above_hull_meV_per_atom": 0, "magnetic_order": "none"}, "notes_on_the_results": {"notes": ["Aligned by the mean electrostatic potential, HSE06's valence-band top lies 0.32 eV below r²SCAN+rVV10's, and its conduction-band bottom 0.05 eV above r²SCAN+rVV10's, whose gap is 0.72 eV with the supercell's settings. These values leave out spin–orbit coupling, which narrows the ground state's gap by 0.09 eV. Unless it is said below, a deep level stays put while those edges move, so its depth changes by that edge's shift.", "At a charge of +1, it has 4 Te at 2.70 Å and 2 V at 3.08 Å, where Cu had 4 Te at 2.54 Å and 2 V at 2.92 Å. At a charge of 0, with one unpaired electron and 62% of the atoms' spin on two V, it has 4 Te at 2.69 Å and 2 V at 3.09 Å, where Cu had 4 Te at 2.54 Å and 2 V at 2.92 Å. At a charge of −1, with two unpaired electrons and 70% of the atoms' spin on two V, it has 4 Te at 2.69 Å and 2 V at 3.08 Å, where Cu had 4 Te at 2.54 Å and 2 V at 2.92 Å.", "Where a closed shell's last filled and first empty orbitals lay close in energy and were at least partly localised, our DFT code relaxed it in r²SCAN+rVV10 both without spin and as a triplet. For the charge of −1, where they lay 0.09 eV apart, the triplet was then relaxed in VASP too, and there it lies 0.78 eV lower than the closed shell once the spread carriers have moved with the band edges (0.68 eV lower before), and so takes its place. No state with opposed spins and no net moment was sought.", "At a charge of +1 the defect can capture an electron from the conduction-band bottom, which frees 0.67 eV. The atoms then move, by 1.2 amu^½ Å in mass-weighted distance, and give 0.04 eV to phonons, so the emission peaks at 0.63 eV. They relax too little within the cell for the phonons' energy to be told from noise, but by a classical estimate the band is 0.11 eV wide at half its height at 300 K. As it came, that energy is 20 meV, for a Huang–Rhys factor of 2.0, which is only for information. The two states' parabolas cross 2.5 eV up, which is the classical barrier to capture without light. Any error in HSE06's gap passes into these energies. With so little relaxation the barrier can't be told from noise either. In our tests in GaN, this method's emission peaks were 0.15 to 0.9 eV too low.", "At a charge of −1 the extra electrons spread widely from each of the search's usual starting structures that settled in PBEsol, whose conduction band lies too low. So four distorted starting structures were relaxed again at a k-point where that band lies 0.11 eV higher. None gave a settled structure with those electrons localised in the gap. The triplet at that charge comes from a separate test. A DX centre isn't ruled out.", "Each charge's spin was chosen at a k-point that splits degenerate levels, and in PBEsol unless another came close there or a triplet was run as above, so a higher one may be the true one. Only the nearest neighbours are listed, so longer bonds may be left out."]}, "run_times": {"this_property": ["Our DFT code, r²SCAN single point, 2 runs (8 atoms): 5 s (54 k-points) and 9 s (256 k-points) on 4 vCPUs (Intel Xeon).", "Our DFT code, r²SCAN single point with band energies (8 atoms, 108 k-points, bands at 51 k-points): 8 s on 16 vCPUs (Intel Xeon).", "Our DFT code, r²SCAN single point with band energies, 2 runs (8 atoms): 7 s (108 k-points, bands at 44 k-points) and 7 s (5×5×5 k-mesh, bands at 4 k-points) on 4 vCPUs.", "Our DFT code, HSE06 single point with band energies (8 atoms, 5×5×5 k-mesh, bands at 4 k-points): 96 s on 16 vCPUs (AMD EPYC).", "Our DFT code, HSE06 single point (8 atoms, 5×5×5 k-mesh): 23 s on 16 vCPUs (AMD EPYC).", "Our DFT code, r²SCAN DFPT Γ-point phonons, permittivity and Born charges with their ground state (8 atoms, 108 k-points, further k-points of its own for the field's response): 1.8 min on 4 vCPUs (Intel Xeon 6975P-C).", "pydefect, finite-size charge corrections, 17 runs: 1 to 3 s each on 4 vCPUs, summing to 37 s.", "Our DFT code, r²SCAN+rVV10 relaxation of a supercell's atoms, to compare its spins, 2 runs (48 atoms, 1 k-point, 2 steps): 2.4 min and 5.1 min (spin-polarised) on 4 vCPUs (Intel Xeon).", "Its runs, timed or not, include those on the perfect crystal, and any on an element, but not those behind its hull of competing phases."]}}